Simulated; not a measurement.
{"formula": "Y2RhGe", "space_group": "P2_1/m", "property": "orbital make-up of the electronic states", "method": {"name": "r²SCAN, with Löwdin's projections of the states", "program": "our DFT code", "known_error": "In our tests on 61 crystals, our DFT code and VASP agreed within 0.05 eV on a centre and 1 point on a share nine times in ten, but another choice of orbitals often changes a share by 10 to 60% of itself, and typically moves a centre by 0.1 eV, or by 0.3 for an early metal's d and 0.7 for a metal's p."}, "notes": ["Our DFT code projects the states on free atoms' orbitals, made orthogonal by Löwdin's method, and our own script averages over energy, so counts and shares are approximate.", "A shell's centre is the mean energy of the middle 80% of its filled states, over all its element's atoms, and its marks are the means around their 10% and 90% points. Its count includes its share of the bonds, so a formally empty shell has one too.", "Energies are from the Fermi level, and states are counted down to −12 eV, or −17 for Y 4d, Ge 4s and Ge 4p. A shell may have gaps between its marks, so its centre is a mean and needn't be a level. Weight in a distant band can pull a mark far out, and the centre too.", "Densities of states are of both spins, and are converged to about 5%, except beside narrow peaks and in dips. Those at the Fermi level are averaged over about 0.1 eV, so beside a steep edge they take in its tail.", "The rest of the states lies in shells that aren't named, such as most elements' outer s, or in no orbital, as between the atoms. Most metals' empty p shells aren't projected on, so their neighbours' counts and shares take in part of that weight.", "The d shell of Y is wide enough to take in part of the neighbours' states, so its weight in the filled states and at the Fermi level can be too high."], "values": {"filled_shells": {"Y 4d": {"electrons_per_atom": 1.9, "centre_eV": -1.92, "lower_mark_eV": -5.3, "upper_mark_eV": -0.3}, "Rh 4d": {"electrons_per_atom": 8.4, "centre_eV": -2.28, "lower_mark_eV": -3.3, "upper_mark_eV": -1.1}, "Ge 4s": {"electrons_per_atom": 1.4, "centre_eV": -8.59, "lower_mark_eV": -9.0, "upper_mark_eV": -5.2}, "Ge 4p": {"electrons_per_atom": 3.1, "centre_eV": -2.32, "lower_mark_eV": -3.9, "upper_mark_eV": -0.4}}, "states_at_the_fermi_level_per_eV_per_atom": 0.63, "mean_states_per_eV_per_atom_in_ranges_from_the_fermi_level": {"−1.5 to 0 eV": 0.75, "−0.3 to 0 eV": 0.8, "0 to 0.3 eV": 0.58, "0 to 1.5 eV": 0.61}, "shares_at_the_fermi_level_percent": {"Y 4d": 43, "Ge 4p": 27, "Rh 4d": 16, "Ge 4s": 1, "the rest": 13}, "states_at_the_fermi_level_per_eV_per_atom_of_its_element": {"Y 4d": 0.54, "Rh 4d": 0.41, "Ge 4s": 0.027, "Ge 4p": 0.68}}, "structure": {"cell": {"a": 5.786, "b": 4.182, "c": 7.932, "beta": 111.43}, "sites": [["Y", "2e", 0.187, 0.25, 0.4131], ["Y", "2e", 0.7229, 0.25, 0.9418], ["Rh", "2e", 0.1455, 0.25, 0.7865], ["Ge", "2e", 0.6281, 0.25, 0.295]], "relaxed_in": "r²SCAN", "starting_structure": "a calculated one from the Alexandria database"}, "ground_state": {"method": "r²SCAN", "program": "our DFT code", "energy_above_hull_meV_per_atom": 49, "magnetic_order": "none"}, "notes_on_the_results": {"notes": ["Within 1.5 eV of the Fermi level the density of states, per eV and atom and averaged over about 0.1 eV, is highest (1.02) at −0.40 eV. It stays above half of that from −1.28 to +0.23 eV. Within 1.5 eV of the Fermi level it is lowest (0.24) at +0.45 eV."]}, "run_times": {"this_property": ["Our DFT code, r²SCAN single point with density of states (8 atoms, 315 k-points, 1,728-point k-mesh for the density of states): 34 s on 16 vCPUs (AMD EPYC)."]}}